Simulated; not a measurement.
{"formula": "Ti2FePdSb2", "space_group": "I-42d", "property": "Bader charges", "method": {"name": "r²SCAN, with Bader's analysis of the density", "program": "our DFT code", "known_error": "In our tests on over 100 crystals, our DFT code's and VASP's mean charges of an element differed by 0.01 e in the median, and by about 0.3 e at most, in perchlorates, where our DFT code's match a calculation with all the electrons."}, "notes": ["A Bader charge is not an oxidation state: in a salt it's usually smaller, and in an alloy it also counts how the atoms share the space.", "Our own script averages the atoms' charges, and gives any maximum of the density on a bond between two like atoms of a non-metal or metalloid to those atoms.", "The values leave out spin–orbit coupling.", "The remaining notes are on the crystal's structure and ground state.", "r²SCAN's large moments can open a gap in a chalcogenide or pnictide of Fe, Co or Ni that is really a metal, as FeSe is, though a real gap may also be over twice as wide.", "r²SCAN can choose the wrong magnetic order, or give one to a crystal that really has none."], "values": {"mean_charges_e": {"Ti": 1.37, "Fe": -0.74, "Pd": -1.2, "Sb": -0.4}, "mean_basin_volumes_Å3": {"Ti": 11.4, "Fe": 15.6, "Pd": 21.2, "Sb": 25.2}}, "structure": {"cell": {"a": 6.061, "c": 11.979}, "sites": [["Ti", "8d", 0.2342, 0.25, 0.125], ["Fe", "4a", 0, 0, 0], ["Pd", "4b", 0, 0, 0.5], ["Sb", "8d", 0.7635, 0.25, 0.125]], "relaxed_in": "r²SCAN", "starting_structure": "a calculated one from the Open Quantum Materials Database"}, "ground_state": {"method": "r²SCAN", "program": "our DFT code", "energy_above_hull_meV_per_atom": 0, "magnetic_order": "ferrimagnetic"}, "run_times": {"this_property": ["Our DFT code, r²SCAN single point with Bader charges (12 atoms, 6×6×6 k-mesh, spin-polarised): 75 s on 4 vCPUs (AMD EPYC)."]}}